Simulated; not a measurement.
{"formula": "TlCr2Se4", "space_group": "P2/m", "property": "magnetocrystalline anisotropy and orbital moments", "method": {"name": "r²SCAN with spin–orbit coupling, in the projected form, by second variation, summed by tetrahedra, without the spins' canting", "program": "dft", "known_error": "On 20 ferromagnetic metals in our tests, given their measured structures and orders, it had the measured easy direction for 16 and the anisotropy constant within a factor of two for 10, but another order can reverse its sign. r²SCAN has no unique form for spins that can tilt. On 60 random magnets with small cells, in the DFT code but with smearing, older PAW data and coarser k-meshes, the spin–orbit part in its multicollinear form, which we trust less, differed from the projected form's by a median of 21%, and had the other sign for 6."}, "notes": ["These values belong to the calculated collinear order, which may well not be the real one, and another order would have others.", "The anisotropy field is 2K/M, the magnetic hardness is √(K/μ₀M²), and the bound on the energy product is for a coercivity as large as that field.", "With so heavy an element, second variation can be a third off a self-consistent result.", "The anisotropy is for 0 K, and includes the dipolar energy. We haven't tested the orbital moments against measurements.", "An element's sites are numbered as they come in the structure.", "The remaining notes are on the crystal's structure and ground state.", "Without a U, r²SCAN+rVV10 can turn an insulating sulfide or selenide with moments into a metal, as r²SCAN did GaV₄S₈ in our tests, though most such metals had no gap in HSE06 either.", "r²SCAN+rVV10 can give a metal moments that are too large, or that the real one lacks, and can choose the wrong order."], "values": {"anisotropy_constant_MJ_per_m3": 0.25, "anisotropy_energy_meV_per_magnetic_atom": 0.14, "easy_axis": "b", "hard_axis": "[−0.12 0 1]", "direction_is_clear_of_the_k_point_error": true, "anisotropy_field_T": 1.8, "magnetic_hardness_parameter": 1.61, "bound_on_the_energy_product_kJ_per_m3": 24, "spin_magnetisation_T": 0.35, "orbital_moments_μB": {"spins along b": {"Tl": 0.004, "Cr1": -0.006, "Cr2": -0.014, "Se1": 0.011, "Se2": 0.01}, "spins along [1 0 0.09]": {"Tl": 0.004, "Cr1": -0.005, "Cr2": -0.006, "Se1": 0.013, "Se2": 0.011}}}, "structure": {"cell": {"a": 6.182, "b": 3.627, "c": 7.733, "beta": 90.51}, "sites": [["Tl", "1a", 0, 0, 0], ["Cr", "1c", 0, 0, 0.5], ["Cr", "1h", 0.5, 0.5, 0.5], ["Se", "2m", 0.3342, 0, 0.3161], ["Se", "2n", 0.1674, 0.5, 0.6834]], "relaxed_in": "r²SCAN+rVV10", "starting_structure": "a calculated one, made by putting other elements into a structure from the Materials Project or the Crystallography Open Database and relaxing it with the learned potential PET-OMat"}, "ground_state": {"method": "r²SCAN+rVV10", "program": "dft", "energy_above_hull_meV_per_atom": 33, "magnetic_order": "ferromagnetic"}, "notes_on_the_results": {"notes": ["Spin–orbit coupling is added to the collinear state by second variation. In r²SCAN the spin moments within atomic spheres are Cr1 2.82, Cr2 2.81, Se1 −0.18, Se2 −0.17 μB.", "The easiest direction is b. Spins along [1 0 0.09] cost 0.137 meV per magnetic atom more, and along [−0.12 0 1], the hardest, 0.418. The barrier between the first two is K = 0.253 MJ/m³, to within about 0.092 from the k-points and how they are summed.", "In meV per magnetic atom, the energy along [1 0 0.09] less that along b is made of +0.075 from spin–orbit coupling in second variation with smearing, +0.063 from removing the smearing and +0.000 from the dipolar fields between the atoms (without a sample's shape). Half the change in each element's spin–orbit energy is Tl +0.008, Cr +0.029, Se −0.012. That splits what two elements cause together equally between them, and would add up to the first part if second order were exact. Here the shares add up to +0.025, which is far from it, so they are at best a rough guide to which element causes the anisotropy.", "Orbital moments are means over a site's atoms, projected on orthogonalised (Löwdin) atomic orbitals, in second variation, and positive where parallel to the atom's spin.", "The dipolar part is summed over the spin density of the run without spin–orbit coupling. It leaves out each atom's field on itself, taking an atom to be all the points that lie nearest to it. With touching spheres as the atoms, it would be −0.001 meV per magnetic atom, in place of +0.000.", "In its projected form, r²SCAN sees the spin density only along the direction that is being tested, so a tilt of the spins away from that direction has no exchange field. Symmetry lets the spins cant when they lie along some of these directions. The projected form leaves out the energy of that canting, which can exceed the whole anisotropy, and reverse its sign.", "The finest k-mesh has 5,832 points. The directions' energies are summed on it by tetrahedra, which have no smearing but converge more slowly with the k-mesh. The density, the spin and orbital moments and the elements' shares have a Gaussian smearing of 0.1 eV. The PAW data and the cutoff, of 528 eV, are the defaults of the DFT code."]}, "run_times": {"this_property": ["r²SCAN single point (7 atoms, 216 k-points, spin-polarised): 38 s on 4 vCPUs (Intel Xeon).", "NumPy and SciPy, dipolar sum over the spin density: 6 s on 4 vCPUs (Intel Xeon).", "r²SCAN single point with force-theorem magnetic anisotropy, continued from the converged state, 2 runs (7 atoms, 216 k-points, spin-polarised): 5.2 min (1,728-point k-mesh for the non-self-consistent bands) and 11 min (5,832-point k-mesh for the non-self-consistent bands) on 4 vCPUs (Intel Xeon).", "Together these used 66 vCPU-minutes."]}}